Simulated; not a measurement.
{"formula": "B3N3H3F3", "space_group": "R-3c", "property": "orbital make-up of the electronic states", "method": {"name": "r²SCAN+rVV10, with Löwdin's projections of the states", "program": "our DFT code", "known_error": "In our tests on 61 crystals, our DFT code and VASP agreed within 0.05 eV on a centre and 1 point on a share nine times in ten, but another choice of orbitals often changes a share by 10 to 60% of itself, and typically moves a centre by 0.1 eV, or by 0.3 for an early metal's d and 0.7 for a metal's p."}, "notes": ["Our DFT code projects the states on free atoms' orbitals, made orthogonal by Löwdin's method, and our own script averages over energy, so counts and shares are approximate.", "A shell's centre is the mean energy of the middle 80% of its filled states, over all its element's atoms, and its marks are the means around their 10% and 90% points. Its count includes its share of the bonds, so a formally empty shell has one too.", "What a shell has below the lowest energy that is counted, as in the 2s bands of N, O and F, is left out, so its count can be short.", "Energies are from the valence-band top, and states are counted down to −12 eV. A shell may have gaps between its marks, so its centre is a mean and needn't be a level. Weight in a distant band can pull a mark far out, and the centre too.", "The shares of the highest filled and the lowest empty state are means over any states that are degenerate with them. Those within 0.3 eV can differ, since a flatter band nearby can outweigh that state.", "The remaining notes are on the crystal's structure and ground state.", "In a crystal of molecules, the gap in r²SCAN+rVV10 was typically 35 to 45% narrower than by G₀W₀ in our tests."], "caution": "Some of these results are doubtful; see the notes after them.", "structure": {"cell": {"a": 11.28, "c": 6.506}, "sites": [["B", "18e", 0.1264, 0, 0.25], ["N", "18e", 0.8741, 0, 0.25], ["H", "18e", 0.7845, 0, 0.25], ["F", "18e", 0.2457, 0, 0.25]], "relaxed_in": "r²SCAN+rVV10", "starting_structure": "a calculated one from the Materials Cloud three-dimensional crystals database, as copied in the data set Massive Atomic Diversity"}, "values": {"filled_shells": {"B 2p": {"electrons_per_atom": 1.1, "centre_eV": -4.71, "lower_mark_eV": -7.0, "upper_mark_eV": -1.3}, "N 2p": {"electrons_per_atom": 4.3, "centre_eV": -3.95, "lower_mark_eV": -7.9, "upper_mark_eV": -0.4}, "H 1s": {"electrons_per_atom": 0.4, "centre_eV": -5.99, "lower_mark_eV": -8.1, "upper_mark_eV": -3.9}, "F 2p": {"electrons_per_atom": 5.5, "centre_eV": -4.8, "lower_mark_eV": -7.4, "upper_mark_eV": -2.6}}, "shares_within_0.3_eV_of_the_valence_band_top_percent": {"N 2p": 91, "B 2p": 5, "F 2p": 2, "the rest": 1}, "shares_within_0.3_eV_of_the_conduction_band_bottom_percent": {"H 1s": 24, "B 2p": 5, "N 2p": 1, "F 2p": 1, "the rest": 69}, "shares_of_the_highest_filled_state_percent": {"N 2p": 93, "B 2p": 4, "F 2p": 2, "the rest": 1}, "shares_of_the_lowest_empty_state_percent": {"H 1s": 25, "B 2p": 3, "N 2p": 1, "F 2p": 1, "the rest": 70}}, "ground_state": {"method": "r²SCAN+rVV10", "program": "our DFT code", "energy_above_hull_meV_per_atom": 101, "magnetic_order": "none"}, "notes_on_the_results": {"notes": ["The rest of the states lies in shells that aren't named, such as most elements' outer s, or in no orbital, as between the atoms. At the conduction-band bottom it is so large that the named shells are a poor description."]}, "run_times": {"this_property": ["Our DFT code, r²SCAN+rVV10 single point with density of states (24 atoms, 5×5×5 k-mesh, 10×10×10 k-mesh for the density of states): 15 s on 16 vCPUs (AMD EPYC)."]}}